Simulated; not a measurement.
{"formula": "C13H9ClF5N", "space_group": "Pc", "property": "Bader charges", "method": {"name": "r²SCAN+rVV10, with Bader's analysis of the density", "program": "our DFT code", "known_error": "In our tests on over 100 crystals, our DFT code's and VASP's mean charges of an element differed by 0.01 e in the median, and by about 0.3 e at most, in perchlorates, where our DFT code's match a calculation with all the electrons."}, "notes": ["Sites are numbered by element in the order of the structure's list, and are given only where an element's atoms differ by 0.05 e or more.", "A Bader charge is not an oxidation state: in a salt it's usually smaller, and in an alloy it also counts how the atoms share the space.", "Our own script averages the atoms' charges, and gives any maximum of the density on a bond between two like atoms of a non-metal or metalloid to those atoms.", "The remaining notes are on the crystal's structure and ground state.", "In a crystal of molecules, the gap in r²SCAN+rVV10 was typically 35 to 45% narrower than by G₀W₀ in our tests."], "values": {"mean_charges_e": {"C": 0.28, "H": 0.18, "N": -1.15, "Cl": -0.75, "F": -0.68}, "charges_of_unlike_sites_e": {"C1": -0.01, "C2": -0.01, "C3": -0.04, "C4": 0.66, "C5": 0.63, "C6": 0.63, "C7": 0.62, "C8": 0.61, "C9": 0.11, "C10": 0.27, "C11": 0.23, "C12": -0.01, "C13": 0.0, "H1": 0.07, "H2": 0.08, "H3": 0.05, "H4": 0.12, "H5": 0.12, "H6": 0.49, "H7": 0.49, "H8": 0.09, "H9": 0.07}, "mean_basin_volumes_Å3": {"C": 9.9, "H": 5.5, "N": 10.8, "Cl": 36.0, "F": 15.2}}, "structure": {"cell": {"a": 11.468, "b": 7.446, "c": 7.578, "beta": 101.92}, "sites": [["C", "2a", 0, 0.1225, 0], ["C", "2a", -0.0108, 0.3296, 0.2411], ["C", "2a", 0.0535, 0.2078, 0.1596], ["C", "2a", 0.2415, 0.2666, 0.7667], ["C", "2a", 0.2904, 0.3682, 0.917], ["C", "2a", 0.3139, 0.151, 0.6944], ["C", "2a", 0.4105, 0.3525, 0.9946], ["C", "2a", 0.4332, 0.1368, 0.775], ["C", "2a", 0.485, 0.2368, 0.9255], ["C", "2a", 0.613, 0.2092, 0.0128], ["C", "2a", 0.8198, 0.2821, 1.0023], ["C", "2a", 0.882, 0.1591, 0.9196], ["C", "2a", 0.8715, 0.367, 0.1622], ["H", "2a", 0.0495, 0.0267, 0.9371], ["H", "2a", 0.0298, 0.3957, 0.3658], ["H", "2a", 0.1458, 0.1792, 0.2209], ["H", "2a", 0.6298, 0.2474, 0.1548], ["H", "2a", 0.6379, 0.0688, 1.0019], ["H", "2a", 0.6773, 0.2975, 0.784], ["H", "2a", 0.6778, 0.4575, 0.9443], ["H", "2a", 0.8396, 0.0945, 0.7944], ["H", "2a", 0.8204, 0.4621, 0.2231], ["N", "2a", 0.6949, 0.32, 0.9243], ["Cl", "2a", 0.657, 0.2846, 0.5079], ["F", "2a", 0.1267, 0.2811, 0.6913], ["F", "2a", 0.2214, 0.4814, 0.986], ["F", "2a", 0.268, 0.0537, 0.5483], ["F", "2a", 0.4527, 0.4494, 0.1416], ["F", "2a", 0.4995, 0.0196, 0.7069]], "relaxed_in": "r²SCAN+rVV10", "starting_structure": "a measured one from the Crystallography Open Database"}, "ground_state": {"method": "r²SCAN+rVV10", "program": "our DFT code", "energy_above_hull_meV_per_atom": 315, "magnetic_order": "none"}, "notes_on_the_results": {"notes": ["The basins leave out 5% of the cell, where the density is under 0.001 electrons per bohr³."]}, "run_times": {"this_property": ["Our DFT code, r²SCAN+rVV10 single point with Bader charges (58 atoms, 60 k-points): 66 s on 16 vCPUs (Intel Xeon)."]}}